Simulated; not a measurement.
{"formula": "Li2SiO3", "space_group": "Cmc2_1", "property": "relaxed structure and ground state", "method": {"name": "r²SCANh", "program": "dft", "in_general": "The crystal is relaxed with density functional theory in a plane-wave PAW code, using r²SCANh, a hybrid of r²SCAN with a tenth of exact exchange, with spin. DFT starts from a learned potential's guess (PET-MAD or PET-OMat) where that lies near the starting structure, and from the starting structure too where the guess goes far. A few collinear magnetic orders are tried wherever a moment survives, and the relaxation keeps the starting symmetry unless such an order lowers it. All this is at 0 K, for perfectly ordered crystals, without zero-point energy, spin–orbit coupling, a Hubbard U or long-range dispersion forces. Here r²SCAN relaxes each crystal first and searches its magnetic orders. r²SCANh then relaxes it again on a coarser k-mesh, and its energy is corrected to the usual mesh by the change that r²SCAN shows between the two. That leaves an error of about 2 meV per atom in an insulator, and up to 20 in a metal. Where both functionals give a crystal no moments and a gap of over 0.15 eV, and r²SCAN shows that the coarser mesh displaces its structure, that is corrected in the same way."}, "structure": {"cell": {"a": 9.334, "b": 5.351, "c": 4.651}, "sites": [["Li", "8b", 0.1742, 0.1561, 0], ["Si", "4a", 0, 0.3282, 0.4962], ["O", "4a", 0, 0.3846, 0.8505], ["O", "8b", 0.1451, 0.1902, 0.4129]], "relaxed_in": "r²SCANh", "starting_structure": "a measured one from the Crystallography Open Database", "before_relaxation": {"space_group": "Cmc2_1", "cell": {"a": 9.394, "b": 5.404, "c": 4.649}, "sites": [["Li", "8b", 0.1737, 0.1551, 0], ["Si", "4a", 0, 0.3297, 0.4936], ["O", "4a", 0, 0.3857, 0.8485], ["O", "8b", 0.1446, 0.1923, 0.4132]]}}, "values": {"volume_Å3_per_atom": 9.68, "density_g_per_cm3": 2.57, "formation_energy_eV_per_atom": -2.756, "band_gap_eV": 7.03, "least_direct_gap_eV": 7.35, "magnetic_order": "none"}, "measured": ["Measured at 298 K: a = 9.394 Å, b = 5.404 Å and c = 4.649 Å (Arima et al., Journal of the Ceramic Society of Japan, 2023; COD 1572506). The relaxed volume is 1.6% smaller. In the measured cell, the relaxed fractional coordinates put every atom within 0.02 Å of its measured place."], "notes_on_the_results": {"notes": ["Relaxed Li₂SiO₃: space group Cmc2_1, 12 atoms in the primitive cell, 9.68 Å³ per atom, 2.57 g/cm³", "Neighbours: Li has 4 O (2 at 1.92, 1 at 1.95 and 1 at 2.15 Å) [LiO₄ tetrahedron, uneven bonds, angles 99 to 120°; 1 more O at 2.75 Å]. Si has 4 O (2 at 1.59 and 2 at 1.68 Å) [SiO₄ tetrahedron, angles 103 to 117°]. O1 has 2 Si at 1.68 Å (124° apart) and 2 Li at 2.15 Å. O2 has 1 Si at 1.59 Å and 3 Li (2 at 1.92 and 1 at 1.95 Å). The shortest Li–Li distance is 2.86 Å, Si–Si 2.96 Å and Li–Si 2.97 Å.", "Formation energy: −2.756 eV per atom, from bcc Li (space group Im-3m), Si (space group Fd-3m) and O₂ molecules.", "Magnetism: no moments.", "r²SCAN had relaxed the crystal to 9.75 Å³ per atom.", "Band gap (r²SCANh): 7.03 eV, indirect, from the zone-boundary point k = (0, 0, 0.5) to Γ. The least direct gap is 7.35 eV, at Γ. On this structure r²SCAN's gap is 6.13 eV, and its least direct gap is 6.44 eV. Here k is in the reciprocal axes of the conventional cell."]}, "run_times": {"this_calculation": ["r²SCAN single point, 4 runs (12 atoms): from 4 s (36 k-points) to 43 s (96 k-points, spin-polarised) on 4 vCPUs (AMD EPYC), summing to 71 s.", "r²SCAN relaxation (12 atoms, 96 k-points, 5 steps): 34 s on 4 vCPUs (AMD EPYC).", "r²SCANh relaxation (12 atoms, 36 k-points, 4 steps): 39 s on 16 vCPUs (Intel Xeon).", "r²SCAN single point with band energies, 3 runs (12 atoms, 96 k-points): from 6 s (bands at 15 k-points) to 16 s (bands at 115 k-points) on 4 vCPUs (AMD EPYC), summing to 34 s.", "r²SCANh single point with band energies (12 atoms, 48 k-points, bands at 2 k-points): 12 s on 16 vCPUs (AMD EPYC).", "Together these used 23 vCPU-minutes."]}}